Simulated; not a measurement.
{"formula": "Sc5Si3", "space_group": "I4/mcm", "property": "magnetic ground state among collinear orders", "method": {"name": "r²SCAN", "program": "dft", "known_error": "On metals with no moment on V to Ni or in an f shell in our tests, it told rightly whether a magnet has a net moment or is an antiferromagnet in 4 of 7, gave moments to 7 of 18 that have no magnetic order, and made weak magnets' moments several times too large. Its competing phases and elements may have used any of our builds. Put on one zero, their energies agreed within 0.13 meV per atom in nine of ten, but about one magnetic run in fifty ended in another state."}, "notes": ["The moments are spins alone, and a site's is that within a sphere whose radius is about 0.4 of its atom's shortest bond.", "A label such as Sc1 counts that element's sites, in the structure's order.", "The polarisation is averaged over about 0.1 eV."], "caution": "Some of these results are doubtful; see the notes after them.", "structure": {"cell": {"a": 10.64, "c": 5.433}, "sites": [["Sc", "4b", 0, 0.5, 0.25], ["Sc", "16k", 0.0821, 0.2152, 0], ["Si", "4a", 0, 0, 0.25], ["Si", "8h", 0.1591, 0.6591, 0]], "relaxed_in": "r²SCAN", "starting_structure": "a calculated one from the Alexandria database"}, "values": {"magnetic_order": "ferromagnetic", "kind_of_order_is_decided_in_this_method": true, "net_moment_μB_per_formula_unit": 1.93, "magnetisation_T": 0.15, "site_moments_μB": {"Sc1": 0.22, "Sc2": 0.22}, "spin_polarisation_at_fermi_level_percent": 31, "list_of_orders": [{"order": "parallel spins", "energy_meV_per_magnetic_atom": 0}, {"order": "spins opposed in all of the Sc2–Sc2 pairs at 3.38 Å (0.2 μB on only 1/5 of the Sc)", "energy_meV_per_magnetic_atom": 8.7}, {"order": "no moments", "energy_meV_per_magnetic_atom": 15.3}]}, "ground_state": {"method": "r²SCAN", "program": "dft", "energy_above_hull_meV_per_atom": 52}, "notes_on_the_results": {"notes": ["By their coarse meshes of k-points, the list's energies can be several meV off.", "The crystal lies 52 meV per atom above another structure of this formula, one from the Materials Project in space group P6_3/mcm.", "DFT often gives a metal weak moments that the real one lacks, so this one's may not be real.", "This is the lowest state found from 11 collinear starts. The list's distances and energies, per Sc, are from rougher runs with fewer k-points, on the structure relaxed from parallel spins. With the full k-points, and relaxed only where that promised a gain, the best other state lies 7.7 meV per Sc higher."]}}